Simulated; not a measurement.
{"formula": "Sc3Pd4Cu", "space_group": "R-3m", "property": "Bader charges", "method": {"name": "r²SCAN, with Bader's analysis of the density", "program": "our DFT code", "known_error": "In our tests on over 100 crystals, our DFT code's and VASP's mean charges of an element differed by 0.01 e in the median, and by about 0.3 e at most, in perchlorates, where our DFT code's match a calculation with all the electrons."}, "notes": ["Sites are numbered by element in the order of the structure's list, and are given only where an element's atoms differ by 0.05 e or more.", "A Bader charge is not an oxidation state: in a salt it's usually smaller, and in an alloy it also counts how the atoms share the space.", "Our own script averages the atoms' charges, and gives any maximum of the density on a bond between two like atoms of a non-metal or metalloid to those atoms.", "Electrons between the atoms, as in an electride, count as an atom's unless the density has a maximum there."], "structure": {"cell": {"a": 4.556, "c": 22.16}, "sites": [["Sc", "3a", 0, 0, 0], ["Sc", "6c", 0, 0, 0.2412], ["Pd", "6c", 0, 0, 0.121], ["Pd", "6c", 0, 0, 0.3755], ["Cu", "3b", 0, 0, 0.5]], "relaxed_in": "r²SCAN", "starting_structure": "a calculated one from the Alexandria database"}, "values": {"mean_charges_e": {"Sc": 1.62, "Pd": -1.19, "Cu": -0.09}, "charges_of_unlike_sites_e": {"Pd1": -1.11, "Pd2": -1.28}, "mean_basin_volumes_Å3": {"Sc": 10.3, "Pd": 21.9, "Cu": 14.3}}, "ground_state": {"method": "r²SCAN", "program": "our DFT code", "energy_above_hull_meV_per_atom": 52, "magnetic_order": "none"}, "run_times": {"this_property": ["Our DFT code, r²SCAN single point with Bader charges (8 atoms, 864 k-points): 24 s on 4 vCPUs (AMD EPYC)."]}}